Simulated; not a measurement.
{"formula": "Nb6CrRh", "space_group": "I4/mmm", "property": "Bader charges", "method": {"name": "r²SCAN, with Bader's analysis of the density", "program": "our DFT code", "known_error": "In our tests on over 100 crystals, our DFT code's and VASP's mean charges of an element differed by 0.01 e in the median, and by about 0.3 e at most, in perchlorates, where our DFT code's match a calculation with all the electrons."}, "notes": ["Sites are numbered by element in the order of the structure's list, and are given only where an element's atoms differ by 0.05 e or more.", "A Bader charge is not an oxidation state: in a salt it's usually smaller, and in an alloy it also counts how the atoms share the space.", "Our own script averages the atoms' charges, and gives any maximum of the density on a bond between two like atoms of a non-metal or metalloid to those atoms.", "Electrons between the atoms, as in an electride, count as an atom's unless the density has a maximum there.", "The remaining notes are on the crystal's structure and ground state.", "r²SCAN puts the magnetic metals Cr, Fe and Co too low in energy beside many of their compounds, so one that has been made can seem unstable, most of all where that element is among its competing phases."], "structure": {"cell": {"a": 4.546, "c": 12.914}, "sites": [["Nb", "4e", 0, 0, 0.2471], ["Nb", "8g", 0, 0.5, 0.121], ["Cr", "2a", 0, 0, 0], ["Rh", "2b", 0, 0, 0.5]], "relaxed_in": "r²SCAN", "starting_structure": "a calculated one from the Alexandria database"}, "values": {"mean_charges_e": {"Nb": 0.29, "Cr": -0.21, "Rh": -1.51}, "charges_of_unlike_sites_e": {"Nb1": 0.02, "Nb2": 0.42}, "mean_basin_volumes_Å3": {"Nb": 16.5, "Cr": 14.4, "Rh": 20.2}}, "ground_state": {"method": "r²SCAN", "program": "our DFT code", "energy_above_hull_meV_per_atom": 109, "magnetic_order": "none"}, "run_times": {"this_property": ["Our DFT code, r²SCAN single point with Bader charges (8 atoms, 800 k-points): 19 s on 4 vCPUs (AMD EPYC)."]}}